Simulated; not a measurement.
{"formula": "Ti6PtTe2", "space_group": "P-62m", "property": "orbital make-up of the electronic states", "method": {"name": "r²SCAN, with Löwdin's projections of the states", "program": "our DFT code", "known_error": "In our tests on 61 crystals, our DFT code and VASP agreed within 0.05 eV on a centre and 1 point on a share nine times in ten, but another choice of orbitals often changes a share by 10 to 60% of itself, and typically moves a centre by 0.1 eV, or by 0.3 for an early metal's d and 0.7 for a metal's p."}, "notes": ["Our DFT code projects the states on free atoms' orbitals, made orthogonal by Löwdin's method, and our own script averages over energy, so counts and shares are approximate.", "A shell's centre is the mean energy of the middle 80% of its filled states, over all its element's atoms, and its marks are the means around their 10% and 90% points. Its count includes its share of the bonds, so a formally empty shell has one too.", "Energies are from the Fermi level, and states are counted down to −12 eV, or −17 for Ti 3d, Te 5s and Te 5p. A shell may have gaps between its marks, so its centre is a mean and needn't be a level. Weight in a distant band can pull a mark far out, and the centre too.", "Densities of states are of both spins, and are converged to about 5%, except beside narrow peaks and in dips. Those at the Fermi level are averaged over about 0.1 eV, so beside a steep edge they take in its tail.", "The rest of the states lies in shells that aren't named, such as most elements' outer s, or in no orbital, as between the atoms. Most metals' empty p shells aren't projected on, so their neighbours' counts and shares take in part of that weight.", "These states are calculated without spin–orbit coupling, which would split Pt 5d and Te 5p."], "structure": {"cell": {"a": 7.251, "c": 3.571}, "sites": [["Ti", "3f", 0.4064, 0, 0], ["Ti", "3g", 0.7501, 0, 0.5], ["Pt", "1a", 0, 0, 0], ["Te", "2d", "1/3", "2/3", 0.5]], "relaxed_in": "r²SCAN", "starting_structure": "a calculated one from the Open Quantum Materials Database"}, "values": {"filled_shells": {"Ti 3d": {"electrons_per_atom": 3.0, "centre_eV": -1.66, "lower_mark_eV": -5.1, "upper_mark_eV": -0.3}, "Pt 5d": {"electrons_per_atom": 8.7, "centre_eV": -4.56, "lower_mark_eV": -5.2, "upper_mark_eV": -3.7}, "Te 5s": {"electrons_per_atom": 1.6, "centre_eV": -13.37, "lower_mark_eV": -14.0, "upper_mark_eV": -11.1}, "Te 5p": {"electrons_per_atom": 4.3, "centre_eV": -5.31, "lower_mark_eV": -6.7, "upper_mark_eV": -3.3}}, "states_at_the_fermi_level_per_eV_per_atom": 0.61, "mean_states_per_eV_per_atom_in_ranges_from_the_fermi_level": {"−1.5 to 0 eV": 0.99, "−0.3 to 0 eV": 0.75, "0 to 0.3 eV": 0.57, "0 to 1.5 eV": 1.14}, "shares_at_the_fermi_level_percent": {"Ti 3d": 89, "Pt 5d": 3, "Te 5p": 1, "the rest": 7}, "states_at_the_fermi_level_per_eV_per_atom_of_its_element": {"Ti 3d": 0.81, "Pt 5d": 0.15, "Te 5s": 0.005, "Te 5p": 0.028}}, "ground_state": {"method": "r²SCAN", "program": "our DFT code", "energy_above_hull_meV_per_atom": 89, "magnetic_order": "none"}, "notes_on_the_results": {"notes": ["Within 1.5 eV of the Fermi level the density of states, per eV and atom and averaged over about 0.1 eV, is highest (1.71) at the upper end of that range. Within 1.5 eV of the Fermi level it is lowest (0.56) at +0.10 eV."]}, "run_times": {"this_property": ["Our DFT code, r²SCAN single point with density of states (9 atoms, 360 k-points, 2,178-point k-mesh for the density of states): 25 s on 16 vCPUs (AMD EPYC)."]}}